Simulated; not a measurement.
{"formula": "K3NaF6", "space_group": "C2/c", "property": "band gap", "method": {"name": "HSE06, without phonons or spin–orbit coupling", "program": "dft", "known_error": "We have no test on such magnets, and in our tests on 44 magnetic insulators of 3d metals HSE06 missed the measured gap by 0.7 eV on average."}, "notes": ["HSE06's band edges were sought on its k-mesh, at points where the ground state's bands lie at or near their edges, and where its own levels pointed to a narrower gap. So a place that symmetry doesn't fix is usually taken from those bands, and is only rough.", "Coordinates of k are in the reciprocal axes of the conventional cell.", "The remaining notes are on the crystal's structure and ground state.", "r²SCAN can choose the wrong magnetic order, or give one to a crystal that really has none."], "caution": "The crystal's structure or ground state is in some doubt; see the notes after the results.", "values": {"band_gap_eV": 2.78, "gap_type": "direct", "valence_top_at": "near k = (0.09, 0.48, −0.02)", "conduction_bottom_at": "near k = (0.09, 0.48, −0.02)", "least_direct_gap_eV": 2.78, "sizes_of_the_largest_moments_within_atomic_spheres_μB": {"F": 0.49}}, "structure": {"cell": {"a": 11.237, "b": 9.118, "c": 7.29, "beta": 94.93}, "sites": [["K", "4e", 0, 0.6046, 0.25], ["K", "8f", 0.1457, 0.0758, 0.6092], ["Na", "4c", 0.25, 0.25, 0], ["F", "8f", 0.0749, 0.1609, 0.9325], ["F", "8f", 0.1633, 0.4674, 0.0786], ["F", "8f", 0.2377, 0.3541, 0.6926]], "relaxed_in": "r²SCAN", "starting_structure": "a calculated one from the Alexandria database"}, "ground_state": {"method": "r²SCAN", "program": "dft", "energy_above_hull_meV_per_atom": 59, "band_gap_eV": 1.1, "magnetic_order": "antiferromagnetic"}, "notes_on_the_results": {"notes": ["The valence bands are as high at Γ, to within 0.01 eV.", "The conduction bands are as low at the zone-boundary point k = (0.5, 0.5, 0), to within 0.01 eV.", "The remaining notes are on the crystal's structure and ground state.", "The crystal's relaxation began in space group R-3c with 20 atoms in the primitive cell, and didn't keep that symmetry.", "Against the structure on which the magnetic orders were first compared, the lowest one's relaxation strains the crystal by up to 7.8% and shifts atoms by up to 0.32 Å."]}, "run_times": {"this_property": ["HSE06 single point with band energies (20 atoms, 3×3×3 k-mesh, bands at 6 k-points, spin-polarised): 85 s on 16 vCPUs (Intel Xeon)."]}}